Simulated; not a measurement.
{"formula": "Hf3Ru2Cu", "space_group": "P4/mmm", "property": "electric field gradients and quadrupole couplings", "method": {"name": "r²SCAN", "program": "dft", "known_error": "In our tests on 74 crystals, 83 quadrupole couplings of various elements lay typically 10% from the measured ones, and within 25% four times in five, though small ones can be far off."}, "notes": ["The gradients are for atoms at rest. Vzz is the tensor's principal value of largest size. A coupling is the size of eQVzz/h, for the isotope's tabulated quadrupole moment Q (Stone, IAEA, INDC(NDS)-0833, 2021). A site's number counts its element's sites in the structure's order.", "Spin–orbit coupling is left out, which can move the gradients at and beside Hf. In our tests it moved some heavy elements' by next to nothing, and Bi's in Bi₂Se₃ by over half."], "caution": "Some of these results are doubtful; see the notes after them.", "structure": {"cell": {"a": 3.211, "c": 9.794}, "sites": [["Hf", "1a", 0, 0, 0], ["Hf", "2g", 0, 0, 0.3324], ["Ru", "2h", 0.5, 0.5, 0.1672], ["Cu", "1d", 0.5, 0.5, 0.5]], "relaxed_in": "r²SCAN", "starting_structure": "a calculated one from the Alexandria database"}, "values": {"sites": {"Hf1": {"Vzz_1e21_V_per_m2": -2.11, "asymmetry": 0.0, "isotope": "177Hf", "quadrupole_coupling_size_MHz": 172, "highest_NQR_line_MHz": 36.9}, "Hf2": {"Vzz_1e21_V_per_m2": -2.65, "asymmetry": 0.0, "isotope": "177Hf", "quadrupole_coupling_size_MHz": 216, "highest_NQR_line_MHz": 46.3}, "Ru": {"Vzz_1e21_V_per_m2": null}, "Cu": {"Vzz_1e21_V_per_m2": 0.86, "asymmetry": 0.0, "Vzz_axis": "along c", "isotope": "63Cu", "quadrupole_coupling_size_MHz": 4.57, "highest_NQR_line_MHz": 2.29}}}, "ground_state": {"method": "r²SCAN", "program": "dft", "energy_above_hull_meV_per_atom": 34, "magnetic_order": "none"}, "notes_on_the_results": {"notes": ["In 10²¹ V/m², Vzz comes out as +0.38 (asymmetry 0.00) at Ru. That isn't given as a value, since it changes much with the k-points.", "At Cu, a coarser mesh of k-points changes the gradient by 10%.", "By Löwdin's projections, Cu's d orbitals hold 9.63 electrons, and dxy + dx²−y² − (dxz + dyz)/2 − dz² is −0.02, with z along the axis of Vzz. These counts move charge from anions to cations, so they compare only between sites with like neighbours, and to about 0.03 electron. A positive imbalance makes Vzz more positive, but uneven p orbitals, which aren't counted, often outweigh it.", "At Hf1 and Hf2, a coarser mesh of k-points may change the gradient by up to a quarter, or by 0.04 × 10²¹ V/m² where it is small."]}, "run_times": {"this_property": ["r²SCAN single point with electric field gradients (6 atoms, 3,888 k-points): 18 s on 16 vCPUs (AMD EPYC).", "r²SCAN single point with electric field gradients (6 atoms, 1,800 k-points): 29 s on 4 vCPUs (AMD EPYC).", "r²SCAN single point (6 atoms, 864 k-points): 23 s on 4 vCPUs (AMD EPYC).", "Together these used 8.3 vCPU-minutes."]}}